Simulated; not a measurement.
{"formula": "Ca2SiSe4", "space_group": "Pnma", "property": "surface energy and band edges", "of": {"face": "(0 1 0)", "terminations": ["half a plane of Ca, with Se at 0.34 Å beneath it as cut", "half a plane of Ca, with Se at 0.34 Å beneath it as cut"]}, "method": {"name": "r²SCAN+rVV10 on a slab", "program": "dft"}, "notes": ["The cut leaves half of one plane on each side, and a face that ends in a whole plane can have very different values.", "The cut breaks 10.9 Ca–Se (2.89 to 2.99 Å) bonds per nm², for the two new faces together.", "The slab's two sides end in the same planes, but their atoms may lie differently, so its energy and stress are their means, and any pair of numbers has one for each.", "The slab is bare and stoichiometric. A learned potential (PET-OMat) chose its cut and starting positions, from which r²SCAN+rVV10 relaxed it, with its middle held.", "The remaining notes are on the crystal's structure and ground state.", "The gap in r²SCAN+rVV10 is typically 20 to 30% too narrow, by our tests."], "caution": "Some of these results are doubtful; see the notes after them.", "values": {"mean_surface_energy_J_per_m2": null, "ionisation_energy_eV": null, "electron_affinity_eV": null}, "structure": {"cell": {"a": 14.038, "b": 8.527, "c": 6.521}, "sites": [["Ca", "4a", 0, 0, 0], ["Ca", "4c", 0.2275, 0.25, 0.4767], ["Si", "4c", 0.4074, 0.25, 0.9005], ["Se", "4c", 0.0586, 0.25, 0.7297], ["Se", "4c", 0.4085, 0.25, 0.2464], ["Se", "8d", 0.1702, 0.5399, 0.2606]], "relaxed_in": "r²SCAN+rVV10", "starting_structure": "a calculated one from the Materials Project", "slab": {"atoms": 168, "thickness_A": 25.6, "surface_cell": {"a": 13.04, "b": 14.04, "gamma": 90.0}}}, "ground_state": {"method": "r²SCAN+rVV10", "program": "dft", "energy_above_hull_meV_per_atom": 8, "magnetic_order": "none"}, "notes_on_the_results": {"notes": ["More than 3.5 Å below the face, neighbouring atoms move 0.5 Å against each other as the slab relaxes, so it may no longer be a piece of this crystal. So its figures are unreliable, and none is given as a value.", "The remaining notes are on the crystal's structure and ground state.", "Learned potentials relaxed some other structures of this formula and put them higher, and DFT didn't calculate them, so one may still be lower."], "on_the_method": {"known_error": "None applies, since it gives no value."}}, "run_times": {"this_property": ["The learned potential PET-OMat, first guess at the structure, which DFT may not use (28 atoms): 9 s on 4 vCPUs (AMD EPYC).", "The learned potential PET-OMat, screening and relaxations of candidate slabs, 3 runs (at most 128 atoms): from 86 s (1 face) to 6.8 min (13 faces) on 16 vCPUs, summing to 11 min.", "r²SCAN+rVV10 relaxation in a fixed cell, 2 runs (28 atoms, 6 k-points, cell with vacuum): 41 s (4 steps) and 78 s (5 steps) on 4 vCPUs.", "r²SCAN+rVV10 relaxation in a fixed cell, 7 runs (cell with vacuum): from 56 s (56 atoms, 6 k-points, 4 steps) to 9.3 min (168 atoms, 4 k-points, 6 steps) on 16 vCPUs (Intel Xeon), summing to 28 min.", "r²SCAN+rVV10 single point, 6 runs: from 24 s (28 atoms, 24 k-points) to 66 s (28 atoms, 12 k-points, cell with vacuum) on 4 vCPUs, summing to 5.2 min.", "r²SCAN+rVV10 single point, 11 runs: from 9 s (28 atoms, 24 k-points) to 6.4 min (168 atoms, 4 k-points, cell with vacuum) on 16 vCPUs, summing to 23 min.", "r²SCAN+rVV10 single point with band energies, 4 runs (cell with vacuum): from 2.8 min (56 atoms, 12 k-points, bands at 16 k-points) to 9.7 min (84 atoms, 10 k-points, bands at 14 k-points) on 16 vCPUs, summing to 25 min.", "r²SCAN+rVV10 single point with band energies (28 atoms, 18 k-points, bands at 1 k-point): 41 s on 4 vCPUs (Intel Xeon).", "HSE06 single point with band energies (28 atoms, 18 k-points, bands at 3 k-points): 63 s on 32 vCPUs (AMD EPYC).", "HSE06 single point, 3 runs (cell with vacuum): from 39 s (28 atoms, 4 k-points) to 2.3 min (56 atoms, 3 k-points) on 16 vCPUs, summing to 4.8 min.", "Together these used 26 vCPU-hours.", "These runs were for 5 cuts of its faces together."]}}